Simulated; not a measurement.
{"formula": "C20H17NO8S2", "space_group": "P1", "property": "band gap under pressure", "method": {"name": "r²SCAN+rVV10, from cells of slightly less and more volume with the shape and atoms relaxed, at 0 K", "program": "dft", "known_error": "In our tests of r²SCAN on nine mostly stiff crystals without moments, the gap's dE/d ln V was on average 1.0 eV from the measured one and its dE/dP 7 meV per GPa, though a soft crystal's error per GPa can be many times that."}, "notes": ["Its molecules, chains or layers are only weakly bound to one another, so the modulus, and any slope per GPa, is rough.", "The remaining notes are on the crystal's structure and ground state.", "In a crystal of molecules, the gap in r²SCAN+rVV10 was typically 35 to 45% narrower than by G₀W₀ in our tests."], "caution": "The crystal's structure or ground state is in some doubt; see the notes after the results.", "structure": {"cell": {"a": 7.465, "b": 8.05, "c": 8.665, "alpha": 94.41, "beta": 102.74, "gamma": 100.13}, "sites": [["C", "1a", 0, 0, 0], ["C", "1a", 0.0137, 0.9234, 0.8553], ["C", "1a", 0.2488, 0.6433, 0.2569], ["C", "1a", 0.2927, 0.4845, 0.2279], ["C", "1a", 0.3344, 0.7794, 0.1932], ["C", "1a", 0.4226, 0.461, 0.139], ["C", "1a", 0.4603, 0.7585, 0.0987], ["C", "1a", 0.4741, 0.2855, 0.7124], ["C", "1a", 0.5057, 0.5987, 0.075], ["C", "1a", 0.5071, 0.5923, 0.6608], ["C", "1a", 0.5455, 0.9065, 0.0263], ["C", "1a", 0.5565, 0.4341, 0.6394], ["C", "1a", 0.5889, 0.7307, 0.5968], ["C", "1a", 0.6846, 0.4147, 0.5466], ["C", "1a", 0.7209, 0.7088, 0.5097], ["C", "1a", 0.7681, 0.551, 0.4823], ["C", "1a", 1.005, 0.2669, 0.8879], ["C", "1a", 1.0156, 0.1875, 0.7431], ["C", "1a", 0.9978, 0.1719, 0.0143], ["C", "1a", 1.0221, 0.016, 0.726], ["H", "1a", -0.0097, 0.9269, 0.0985], ["H", "1a", 0.1503, 0.6605, 0.3285], ["H", "1a", 0.305, 0.9045, 0.2187], ["H", "1a", 0.3872, 0.322, 0.7898], ["H", "1a", 0.3883, 0.1854, 0.6197], ["H", "1a", 0.4028, 0.6071, 0.7273], ["H", "1a", 0.4588, 0.3373, 0.1222], ["H", "1a", 0.436, -0.0377, -0.0447], ["H", "1a", 0.5854, 0.2308, 0.7823], ["H", "1a", 0.6322, 0.8682, 0.9495], ["H", "1a", 0.5501, 0.8534, 0.6124], ["H", "1a", 0.6087, 0.5831, 0.0071], ["H", "1a", 0.6318, 1.0061, 0.1193], ["H", "1a", 0.7176, 0.2908, 0.5234], ["H", "1a", 0.8693, 0.5354, 0.4129], ["H", "1a", 1.0009, 0.401, 0.9022], ["H", "1a", 1.0218, 0.2577, 0.6422], ["O", "1a", 0.0346, 0.9398, 0.5818], ["O", "1a", 0.106, 0.3646, 0.4315], ["O", "1a", 0.123, 0.6901, 0.7704], ["O", "1a", 0.2772, 0.1759, 0.3039], ["O", "1a", 0.7392, 1.0191, 0.4377], ["O", "1a", 0.9084, 0.8306, 0.3073], ["O", "1a", 0.9229, 0.6554, 0.9185], ["O", "1a", 0.9817, 0.2502, 0.1579], ["N", "1a", 0.0196, 0.7428, 0.8457], ["S", "1a", 0.1745, 0.3106, 0.2983], ["S", "1a", 0.8397, 0.883, 0.4407]], "relaxed_in": "r²SCAN+rVV10", "starting_structure": "a measured one from the Crystallography Open Database"}, "values": {"gap_slope_with_pressure_meV_per_GPa": -214, "gap_slope_with_log_volume_eV": 2.15, "least_direct_gap_slope_with_log_volume_eV": 1.84, "hydrostatic_bulk_modulus_GPa": 10.1}, "ground_state": {"method": "r²SCAN+rVV10", "program": "dft", "energy_above_hull_meV_per_atom": 325, "band_gap_eV": 2.8, "magnetic_order": "none"}, "notes_on_the_results": {"notes": ["With 2% less and more volume (steps of 0.02 in ln V), and the shape and atoms relaxed, the pressure changes by +0.22 and −0.18 GPa, which is a bulk modulus of 10.1 GPa. Each 1% of volume changes a by 0.74%, b by 0.20% and c by 0.09%, and the angles too.", "The r²SCAN+rVV10 gap changes by −45 meV when squeezed and by +41 meV when stretched, so dE/d ln V is 2.15 eV and dE/dP is −213.8 meV per GPa.", "The least direct gap changes by −39 meV when squeezed and by +35 meV when stretched, so its dE/d ln V is 1.84 eV and its dE/dP is −183.2 meV per GPa.", "The remaining notes are on the crystal's structure and ground state.", "The crystal's relaxation moved far from the starting structure.", "Its volume ends 8% smaller than in the measured structure from which it began. The calculation leaves out thermal and zero-point expansion."]}, "run_times": {"this_property": ["r²SCAN+rVV10 relaxation in a fixed cell, 11 runs (48 atoms, 96 k-points): from 20 s (1 step) to 5.5 min (10 steps) on 16 vCPUs, summing to 36 min.", "r²SCAN+rVV10 single point with band energies, 3 runs (48 atoms, 3×3×3 k-mesh, bands at 54 k-points): 13 to 40 s each on 16 vCPUs, summing to 67 s.", "Together these used 9.9 vCPU-hours."]}}